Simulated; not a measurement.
{"formula": "Ra2LaIrO6", "space_group": "Fm-3m", "property": "magnetic ground state among collinear orders", "method": {"name": "r²SCAN", "program": "dft", "known_error": "On oxides and halides that come out as metals without a U in our tests, it told rightly whether a magnet has a net moment or is an antiferromagnet in 25 of 44, and gave moments to 32 of 38 that have no magnetic order."}, "notes": ["The moments are spins alone, and a site's is that within a sphere whose radius is about 0.4 of its atom's shortest bond. That holds only a third to three quarters of a 4d or 5d ion's spin.", "The values with spin–orbit coupling rest on a further run, with no atom moved and the spins started along c. All the others leave it out.", "Nearly all the compounds of Ra from which the hull is built are copies of like elements' compounds, so a missing competing phase is likelier than usual.", "Without a U, r²SCAN can turn an insulating oxide or halide with moments into a metal.", "The magnetic orders were compared without spin–orbit coupling, which is strong on Ir, and can change which is lowest.", "r²SCAN can give a metal moments that are too large, or that the real one lacks, and can choose the wrong order."], "caution": "Some of these results are doubtful; see the notes after them.", "structure": {"cell": {"a": 8.655}, "sites": [["Ra", "8c", 0.25, 0.25, 0.25], ["La", "4a", 0, 0, 0], ["Ir", "4b", 0.5, 0.5, 0.5], ["O", "24e", 0.2723, 0, 0]], "relaxed_in": "r²SCAN", "starting_structure": "a guess, made by putting other elements into another crystal's structure, with its cell estimated from like compounds, by learned potentials and a fit to DFT's volumes"}, "values": {"magnetic_order": "ferromagnetic", "kind_of_order_is_decided_in_this_method": true, "net_moment_μB_per_formula_unit": 2.0, "magnetisation_T": 0.14, "site_moments_μB": {"Ir": 0.87, "O": 0.12}, "spin_polarisation_at_fermi_level_percent": -100, "whole_band_gap_of_the_insulating_spin_eV": 3.47, "with_spin_orbit": {"sizes_of_spin_moments_μB": {"Ir": 0.78}, "net_spin_moment_μB_per_formula_unit": 1.81}, "without_it_on_the_same_k_points": {"sizes_of_spin_moments_μB": {"Ir": 0.87}, "net_spin_moment_μB_per_formula_unit": 2.0}, "list_of_orders": [{"order": "parallel spins", "energy_meV_per_magnetic_atom": 0}, {"order": "spins opposed in 1/4 of the Ir–Ir pairs at 6.12 Å", "energy_meV_per_magnetic_atom": 14.4}, {"order": "spins opposed in half of the Ir–Ir pairs at 6.12 Å", "energy_meV_per_magnetic_atom": 48}, {"order": "spins opposed in 2/3 of the Ir–Ir pairs at 6.12 Å", "energy_meV_per_magnetic_atom": 90}]}, "ground_state": {"method": "r²SCAN", "program": "dft", "energy_above_hull_meV_per_atom": 0}, "notes_on_the_results": {"notes": ["By their coarse meshes of k-points, the list's energies can be several meV off.", "The polarisation is averaged over about 0.1 eV, and is negative since it favours the minority spin.", "This is the lowest state found from nine collinear starts. The list's distances and energies, per Ir, are from rougher runs with fewer k-points, on the structure relaxed from parallel spins. With the full k-points, and relaxed only where that promised a gain, the best other state of short period (spins opposed in half of the pairs at 6.12 Å) lies 50 meV per Ir higher. An order that turns over less often, as with two layers up and two down, or unevenly, as with one spin in four, lies closer to parallel spins, at +19.3 meV per Ir with the full k-points, but isn't counted as the best other state. The list leaves out the state without moments, which lies at +324.", "The Ir ions lie on a symmetry axis and, by a rough count from the net moment, may have their d level partly filled. Uniform strains that split it led to no clearly lower state, but no run started from a Jahn–Teller distortion that alternates from ion to ion. So r²SCAN could have missed a gap that needs such a distortion, or an order of the orbitals or charges.", "It is a half-metal, with its gap in the majority spin.", "By the formula's charges, its Ir has four 5d electrons, and in an octahedron spin–orbit coupling usually leaves such an ion with no moment (J = 0). So the real crystal may well have no moments on Ir, and no order of them. In our tests K₂OsBr₆ and Ba₂YIrO₆ kept their moments even with the coupling, though both are really non-magnetic (Warzanowski et al., doi:10.1103/PhysRevB.108.125120, 2023; and Hammerath et al., arXiv:1707.06027, 2017)."]}}